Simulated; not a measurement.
{"formula": "MgV2O4", "space_group": "P1", "property": "band gap", "method": {"name": "HSE06, without phonons or spin–orbit coupling", "program": "dft", "known_error": "In our tests on seven magnetic oxides of Ti or V, HSE06's gap was 0.9 to 2.2 eV wider than the measured one."}, "notes": ["The least direct gap is taken within one spin.", "HSE06 can hold up moments and open a false gap in a compound that is really a metal, as many with one d electron or a mixed valence are.", "Coordinates of k are in the reciprocal axes of the conventional cell.", "The remaining notes are on the crystal's structure and ground state.", "r²SCAN+U can choose the wrong magnetic order, or give one to a crystal that really has none.", "With a U, an order of the d orbitals can distort a crystal far more than it really does."], "caution": "The crystal's structure or ground state is in some doubt; see the notes after the results.", "values": {"band_gap_eV": 2.32, "gap_type": "between opposite spins", "valence_top_at": "zone-boundary point k = (0.5, 0, 0.5)", "conduction_bottom_at": "Γ", "least_direct_gap_eV": 2.47, "least_direct_gap_at": "zone-boundary point k = (0.5, 0, 0.5)", "sizes_of_the_largest_moments_within_atomic_spheres_μB": {"V": 1.54}}, "measured": ["Measured on MgV2O4 (tetragonally distorted spinel, I-4m2): ordered moment 0.47 μB (for V, neutron diffraction)."], "structure": {"cell": {"a": 5.944, "b": 5.946, "c": 14.63, "alpha": 89.55, "beta": 89.56, "gamma": 60.28}, "sites": [["Mg", "1a", 0, 0, 0], ["Mg", "1a", 0.0012, 0.0063, 0.6271], ["Mg", "1a", 0.0022, 0.9996, 0.25], ["Mg", "1a", 0.3377, 0.3341, 0.3323], ["Mg", "1a", 0.6683, 0.6708, 0.6695], ["Mg", "1a", 0.6695, 0.6677, 0.9153], ["V", "1a", 0.1686, 0.1679, 0.7919], ["V", "1a", 0.1692, 0.6736, 0.7913], ["V", "1a", 0.3336, 0.3329, 0.9579], ["V", "1a", 0.3336, 0.3379, 0.5822], ["V", "1a", 0.3383, 0.8349, 0.4579], ["V", "1a", 0.4968, 0.0023, 0.1238], ["V", "1a", 0.4992, 0.5025, 0.1247], ["V", "1a", 0.6725, 0.6644, 0.2899], ["V", "1a", 0.6733, 0.1699, 0.7909], ["V", "1a", 0.8347, 0.8354, 0.4577], ["V", "1a", 0.8355, 0.3389, 0.4571], ["V", "1a", 0.9993, 0.5006, 0.1246], ["O", "1a", 0.0079, 0.0077, 0.8671], ["O", "1a", 0.0097, 0.996, 0.3847], ["O", "1a", 0.0331, 0.4877, 0.8714], ["O", "1a", 0.1538, 0.1692, 0.5364], ["O", "1a", 0.162, 0.69, 0.5376], ["O", "1a", 0.1744, 0.639, 0.0432], ["O", "1a", 0.1821, 0.1725, 0.0472], ["O", "1a", 0.3098, 0.8512, 0.7149], ["O", "1a", 0.3263, 0.3446, 0.1983], ["O", "1a", 0.3323, 0.3335, 0.7121], ["O", "1a", 0.3588, 0.8193, 0.2023], ["O", "1a", 0.4894, 0.4902, 0.8688], ["O", "1a", 0.4972, 0.0308, 0.8739], ["O", "1a", 0.5146, 0.972, 0.3763], ["O", "1a", 0.525, 0.5074, 0.3769], ["O", "1a", 0.6378, 0.1837, 0.0458], ["O", "1a", 0.6623, 0.6758, 0.5326], ["O", "1a", 0.6735, 0.6579, 0.0507], ["O", "1a", 0.685, 0.1591, 0.5352], ["O", "1a", 0.8108, 0.8316, 0.2052], ["O", "1a", 0.8252, 0.3613, 0.2073], ["O", "1a", 0.8418, 0.3139, 0.7131], ["O", "1a", 0.8479, 0.8474, 0.7165], ["O", "1a", 0.981, 0.5175, 0.3805]], "relaxed_in": "r²SCAN+U (U = 1 eV on V)", "starting_structure": "a calculated one from the Materials Project"}, "ground_state": {"method": "r²SCAN+U", "program": "dft", "energy_above_hull_meV_per_atom": 15, "band_gap_eV": 0.97, "magnetic_order": "ferrimagnetic", "kind_of_order_is_decided_in_this_method": false}, "notes_on_the_results": {"notes": ["The valence top is in the majority spin, and the conduction bottom in the other.", "The remaining notes are on the crystal's structure and ground state.", "The crystal's relaxation began in space group P3m1 with 42 atoms in the primitive cell, and didn't keep that symmetry.", "The crystal lies 15 meV per atom above another structure of this formula, one from the Materials Project in space group I4_1/a.", "The magnetic order is undecided, since the lowest states are too close to rank with confidence."]}, "run_times": {"this_property": ["HSE06 single point with band energies (42 atoms, 24 k-points, bands at 4 k-points, spin-polarised): 5.4 min on 32 vCPUs (AMD EPYC)."]}}